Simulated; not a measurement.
{"formula": "KCoF3", "space_group": "Pm-3m", "property": "the elastic constants, and the bulk, shear and Young's moduli", "method": {"name": "small strains, starting from the crystal as relaxed in BEEF-vdW", "program": "VASP 6.6.1", "run_in": "BEEF-vdW", "as_run": ["VASP strained the relaxed crystal, in BEEF-vdW."], "in_general": "The cell is strained slightly along each independent direction, its atoms are relaxed, and the elastic constants are read from the stresses, in the ground state's own method and magnetic order. The moduli are Hill's means for a dense polycrystal at 0 K. They say how a perfect crystal gives at first, and nothing of when it yields or breaks. Our DFT code, VASP or ABINIT gives the forces and stresses, and our own scripts fit the constants to them. Outside our DFT code they also relax the atoms, and they correct VASP's stress for its cutoff."}, "notes": ["VASP strained the relaxed crystal, in BEEF-vdW."], "structure": {"cell": {"a": 4.167}, "sites": [["K", "1a", 0, 0, 0], ["Co", "1b", 0.5, 0.5, 0.5], ["F", "3c", 0, 0.5, 0.5]], "relaxed_in": "BEEF-vdW", "starting_structure": "a measured one from the Crystallography Open Database"}, "values": {"bulk_modulus_in_GPa": null, "shear_modulus_in_GPa": null, "Young's_modulus_in_GPa": null}, "notes_on_the_results": {"notes": ["Stiffness: no result. This state's structure is not its own minimum, so it has no elastic constants."]}}